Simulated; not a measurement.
{"series": "Scattering at the faces of HfSi2 (C49), flat and bare", "what_changes": "the face", "about": "These values are gathered from the members' own records, and the series may have further members that aren't given here. A pair of members is compared in the methods that have both. The methods disagree on it if two put it in opposite orders, each by more than any stated margin, and it's otherwise too close to tell if one is within that margin. Signs are counted likewise. A percentage is null where the mean size is within the margin. Agreement between methods doesn't show that they're right.", "quantities": [{"quantity": "drift_lost", "methods_and_checks": ["Plane-wave PAW DFT in the DFT code gave the probabilities with which the face reflects each Bloch state at the Fermi level of a half-infinite crystal into each other one. Boltzmann's equation then gave what that costs a current along the face, with the crystal's own band velocities and one mean free path for all states. Nothing is fitted. Each face is flat, and was relaxed in r²SCAN in its smallest repeat. All methods share those structures. Faces and their endings were chosen by their geometry, and not by their energies. drift_lost is 0 for a face that keeps every electron's velocity along it, and 1 for a diffuse one, and it passes 1 where electrons are turned back. One minus it is the specularity that gives a thick film the same resistivity under Fuchs' boundary condition on this crystal's own Fermi surface. That isn't the one that the free-electron formula would fit, nor the share that keeps its wavevector. The added resistivity times the thickness is for one such face on a film that is much thicker than the mean free path, and doesn't depend on that path. Both are means over the current's directions in the face, unless one is named. A point defect's cross-section is the rise in drift_lost over the flat bare face's, times the area for each defect. The atoms are frozen. Left out are roughness on scales beyond the cell, any conduction by surface states or by a covering layer itself, collisions while an electron lingers at the face, and a thin film's own quantised bands. This method missed its lab check. The main method differed from 14 measured rises in resistivity of thin single-crystal films, of 6 elemental metals, by a factor of 1.8 on average (all too low), with a guessed roughness or cover and the other face diffuse. In the one magnet it was over fourfold too low. It differed from 12 measured effects of covering or roughening a face by a factor of 2.0 on average, and on differences between one metal's covers did hardly better than predicting none. Nearly all of those measurements are from one laboratory. No compound has a firm check. Earlier calculations of scattering at faces missed too. For adsorbates in eight small cells, a cutoff of 570 eV, a thicker slab and a denser self-consistent mesh each moved drift_lost by at most 1.5%, four times the summed k-points by at most 3% (but one bare face's by 7%), and a deeper and finer relaxation by at most 6%. Cells 1.5 times as wide moved it by at most 3% for four rough faces and by +13% for an oxidised one, and raised four lone adsorbates' cross-sections by 0 to 23%. A smearing of 0.2 eV can itself change a face's reflections. Quantum wave packets, in tight-binding models fitted to DFT, were run on wide unrelaxed films 4 to 10 nm thick, with a lifetime of 15 fs. Their rise over the bulk's resistivity was the following multiple of this model's for the same finite film: 1.07 to 1.4 for rough Cu(111) and Cu(100), 1.4 to 1.6 for rough Rh(111), 1.6 to 2.4 for rough Mo(100), 0.8 to 0.9 for flat Cu(111), 1.2 to 1.3 for flat Rh(111), and 1.6 to 1.9 for flat Mo(100). On flat Cu(100) they gave a rise of 2 to 4%, where this model gives under 0.5%."], "members": [{"member": "HfSi2(010), ending in Si that lies 2.10 Å above the next layer, of Hf", "note": "Its values are averaged over the thermal window at 300 K, and aren't the Fermi level's alone. With one lifetime in place of one path, its drift_lost in r²SCAN is 0.03.", "r²SCAN": 0.044, "PBEsol": 0.048, "LAK": 0.049, "PBEsol+SOC": 0.049}, {"member": "HfSi2(001)", "note": "Its values are averaged over the thermal window at 300 K, and aren't the Fermi level's alone. With one lifetime in place of one path, its drift_lost in r²SCAN is 0.32.", "r²SCAN": 0.298, "PBEsol": 0.282, "LAK": 0.333, "PBEsol+SOC": 0.286}], "agreement": {"margin": 0.02, "all methods": {"on_each_member's_sign": {"agree": 2, "disagree": 0}, "on_each_pair's_order": {"agree": 1, "disagree": 0}}, "PBEsol against r²SCAN": {"on_each_member's_sign": {"agree": 2, "disagree": 0}, "on_each_pair's_order": {"agree": 1, "disagree": 0}, "mean_difference": -0.006, "mean_absolute_difference_as_percent_of_the_mean_size": 5.8, "mean_absolute_difference_in_changes_between_members_as_percent_of_their_mean_size": 7.9}, "LAK against r²SCAN": {"on_each_member's_sign": {"agree": 2, "disagree": 0}, "on_each_pair's_order": {"agree": 1, "disagree": 0}, "mean_difference": 0.02, "mean_absolute_difference_as_percent_of_the_mean_size": 11.7, "mean_absolute_difference_in_changes_between_members_as_percent_of_their_mean_size": 11.8}, "PBEsol+SOC against r²SCAN": {"on_each_member's_sign": {"agree": 2, "disagree": 0}, "on_each_pair's_order": {"agree": 1, "disagree": 0}, "mean_difference": -0.0035, "mean_absolute_difference_as_percent_of_the_mean_size": 5.0, "mean_absolute_difference_in_changes_between_members_as_percent_of_their_mean_size": 6.7}}}, {"quantity": "one face's added resistivity times the film's thickness, in µΩ cm nm", "methods_and_checks": ["Plane-wave PAW DFT in the DFT code gave the probabilities with which the face reflects each Bloch state at the Fermi level of a half-infinite crystal into each other one. Boltzmann's equation then gave what that costs a current along the face, with the crystal's own band velocities and one mean free path for all states. Nothing is fitted. Each face is flat, and was relaxed in r²SCAN in its smallest repeat. All methods share those structures. Faces and their endings were chosen by their geometry, and not by their energies. drift_lost is 0 for a face that keeps every electron's velocity along it, and 1 for a diffuse one, and it passes 1 where electrons are turned back. One minus it is the specularity that gives a thick film the same resistivity under Fuchs' boundary condition on this crystal's own Fermi surface. That isn't the one that the free-electron formula would fit, nor the share that keeps its wavevector. The added resistivity times the thickness is for one such face on a film that is much thicker than the mean free path, and doesn't depend on that path. Both are means over the current's directions in the face, unless one is named. A point defect's cross-section is the rise in drift_lost over the flat bare face's, times the area for each defect. The atoms are frozen. Left out are roughness on scales beyond the cell, any conduction by surface states or by a covering layer itself, collisions while an electron lingers at the face, and a thin film's own quantised bands. This method missed its lab check. The main method differed from 14 measured rises in resistivity of thin single-crystal films, of 6 elemental metals, by a factor of 1.8 on average (all too low), with a guessed roughness or cover and the other face diffuse. In the one magnet it was over fourfold too low. It differed from 12 measured effects of covering or roughening a face by a factor of 2.0 on average, and on differences between one metal's covers did hardly better than predicting none. Nearly all of those measurements are from one laboratory. No compound has a firm check. Earlier calculations of scattering at faces missed too. For adsorbates in eight small cells, a cutoff of 570 eV, a thicker slab and a denser self-consistent mesh each moved drift_lost by at most 1.5%, four times the summed k-points by at most 3% (but one bare face's by 7%), and a deeper and finer relaxation by at most 6%. Cells 1.5 times as wide moved it by at most 3% for four rough faces and by +13% for an oxidised one, and raised four lone adsorbates' cross-sections by 0 to 23%. A smearing of 0.2 eV can itself change a face's reflections. Quantum wave packets, in tight-binding models fitted to DFT, were run on wide unrelaxed films 4 to 10 nm thick, with a lifetime of 15 fs. Their rise over the bulk's resistivity was the following multiple of this model's for the same finite film: 1.07 to 1.4 for rough Cu(111) and Cu(100), 1.4 to 1.6 for rough Rh(111), 1.6 to 2.4 for rough Mo(100), 0.8 to 0.9 for flat Cu(111), 1.2 to 1.3 for flat Rh(111), and 1.6 to 1.9 for flat Mo(100). On flat Cu(100) they gave a rise of 2 to 4%, where this model gives under 0.5%."], "members": [{"member": "HfSi2(010), ending in Si that lies 2.10 Å above the next layer, of Hf", "note": "Its values are averaged over the thermal window at 300 K, and aren't the Fermi level's alone. With one lifetime in place of one path, its drift_lost in r²SCAN is 0.03.", "r²SCAN": 0.99, "PBEsol": 1.08, "LAK": 1.06, "PBEsol+SOC": 1.11}, {"member": "HfSi2(001)", "note": "Its values are averaged over the thermal window at 300 K, and aren't the Fermi level's alone. With one lifetime in place of one path, its drift_lost in r²SCAN is 0.32.", "r²SCAN": 19.86, "PBEsol": 17.5, "LAK": 22.07, "PBEsol+SOC": 18.17}], "agreement": {"margin": 0.3, "all methods": {"on_each_member's_sign": {"agree": 2, "disagree": 0}, "on_each_pair's_order": {"agree": 1, "disagree": 0}}, "PBEsol against r²SCAN": {"on_each_member's_sign": {"agree": 2, "disagree": 0}, "on_each_pair's_order": {"agree": 1, "disagree": 0}, "mean_difference": -1.13, "mean_absolute_difference_as_percent_of_the_mean_size": 11.8, "mean_absolute_difference_in_changes_between_members_as_percent_of_their_mean_size": 13.0}, "LAK against r²SCAN": {"on_each_member's_sign": {"agree": 2, "disagree": 0}, "on_each_pair's_order": {"agree": 1, "disagree": 0}, "mean_difference": 1.14, "mean_absolute_difference_as_percent_of_the_mean_size": 10.9, "mean_absolute_difference_in_changes_between_members_as_percent_of_their_mean_size": 11.3}, "PBEsol+SOC against r²SCAN": {"on_each_member's_sign": {"agree": 2, "disagree": 0}, "on_each_pair's_order": {"agree": 1, "disagree": 0}, "mean_difference": -0.785, "mean_absolute_difference_as_percent_of_the_mean_size": 8.7, "mean_absolute_difference_in_changes_between_members_as_percent_of_their_mean_size": 9.6}}}]}